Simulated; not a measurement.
{"formula": "CoGaGe2", "space_group": "Cmcm", "property": "optical response and colour of a metal", "method": {"name": "r²SCAN", "program": "dft", "known_error": "In our tests on 21 metals, its reflectance near 633 nm missed the measured one by 4 percentage points in the median, but by 19 to 28 in copper, TiN and AuAl₂, and in an earlier test by 38 in VN."}, "notes": ["The spectrum is that of independent particles, without local fields or spin–orbit coupling. The free electrons' damping isn't calculated, but taken as 0.1 eV. The transitions between bands are smeared by 0.1 eV, and their lifetimes, which would smooth peaks and dips, are left out.", "A reflectance is a flat surface's at normal incidence, and the colour is that of its mirror reflection in daylight. They and ε are means over polarisations. The film is free-standing and has that mean ε, and the sunlight is AM1.5G. The sphere is far smaller than the wavelength, and a value for a range is a mean over photon energy. The dip is the lowest clear local minimum from 390 to 750 nm, and its place is only rough.", "The lowest plasmon is taken as the first energy at which ε₁ rises through zero with an ε₂ under 2, or under 5 if that zero is sharp. The strongest peak of energy loss can lie far higher. Over 8 eV ε₁ often grazes zero, so the plasmon can be many eV wide, and another zero could have counted. Its energy hasn't been tested against measurement.", "The remaining notes are on the crystal's structure and ground state.", "r²SCAN puts the magnetic metals Cr, Fe and Co too low in energy beside many of their compounds, so one that has been made can seem unstable, most of all where that element is among its competing phases."], "structure": {"cell": {"a": 3.685, "b": 8.49, "c": 7.601}, "sites": [["Co", "4c", 0, 0.2139, 0.25], ["Ga", "4c", 0, 0.9273, 0.25], ["Ge", "8f", 0, 0.3566, 0.5462]], "relaxed_in": "r²SCAN", "starting_structure": "a calculated one from the Alexandria database"}, "values": {"unscreened_plasma_energy_of_free_electrons_eV": 3.54, "least_unscreened_plasma_energy_over_polarisations_eV": 2.77, "polarisation_of_plasmon_and_onset": "along a", "lowest_plasmon_eV": 18.11, "interband_onset_eV": null, "reflectance_percent": {"450 nm": 56, "550 nm": 55, "633 nm": 55, "650 nm": 55}, "permittivity_at_633_nm": {"ε1": 12, "ε2": 29}, "dip_in_reflectance": {"wavelength_nm": 510, "reflectance_percent": 54}, "interband_ε2": {"0.5 eV": 28, "0.75 eV": 27, "1 eV": 30, "1.25 eV": 35, "1.5 eV": 37, "2 eV": 29, "3 eV": 30, "5 eV": 13}, "colour_CIELAB": {"L*": 79, "a*": 1, "b*": -1, "C*": 1}, "sunlight_absorbed_by_an_opaque_piece_percent": 43, "daylight_through_a_10_nm_film_percent": 15, "width_of_hyperbolic_range_eV": 0.0, "absorption_of_a_small_sphere_in_water_um2_per_um3": {"400 to 700 nm": 7.5, "700 to 1350 nm": 3.1}, "mean_interband_ε2_from_800_to_2500_nm": 31}, "ground_state": {"method": "r²SCAN", "program": "dft", "energy_above_hull_meV_per_atom": 167, "magnetic_order": "none"}, "notes_on_the_results": {"notes": ["The free electrons' plasma energy is 3.54 eV (4.0 along a, 2.8 along b and 3.8 along c). The plasmon is given for light polarised along a, where the crystal conducts best. That polarisation's ε₁ first rises through zero at 0.68 eV, but with an ε₂ of 32 that is too damped to count as a plasmon. The lowest zero that is sharp, or has little loss, is the plasmon at 18.11 eV.", "Up to 8 eV, the mean ε₂ of the transitions between bands has local peaks of 39 at 1.4 eV and 32 at 3.4 eV. For light polarised along a, the ε₂ of the transitions between bands is already over 1 at 0.3 eV, the lowest energy that is looked at, so no onset is given. A clear window, in which it stays under 1 just above the plasmon, is looked for only where the plasmon lies under 5 eV.", "At 633 nm, by axis, ε is 13 + 28i along a, 11 + 38i along b and 13 + 21i along c. Depending on the polarisation, it reflects 55% along a, 60% along b and 49% along c, a contrast of 11 points.", "The absorption of a small sphere of it in water has no strong, clear peak between 0.5 and 5 eV, but rises to 28 μm² per μm³ by 5 eV. The sphere's plasmon needs ε₁ near −3.5 and a small ε₂.", "From 3.33 eV to 3.81 eV, ε₁ is negative for one polarisation and positive for another, and that is the widest of several such stretches. But to count as hyperbolic it has to be larger in size than ε₂ in both, and no such range is 0.05 eV wide. Within that stretch it comes nearest at 3.46 eV, where ε is −0.86 + 25i along a, −6.8 + 38i along b and 5.6 + 32i along c."]}, "run_times": {"this_property": ["r²SCAN single point with independent-particle optics (8 atoms, 576 k-points, 47 empty bands): 48 min on 4 vCPUs (AMD EPYC)."]}}